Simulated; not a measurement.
{"formula": "Cu2ZnSiSe3S", "space_group": "Cm", "property": "electronic permittivity and Born charges", "method": {"name": "HSE06 perturbation theory, with the ions held, on the structure from r²SCAN", "program": "dft", "known_error": "In our tests of HSE06 on 19 crystals without moments, the electronic permittivity was typically 2% from the measured one, and at worst 35% too low."}, "notes": ["Those differ slightly, which adds to the error of any difference between the runs, and can by itself fail a check.", "The indices and the reflectance, at normal incidence, hold well below the gap and above the vibrations, and the polarisability is by Clausius and Mossotti's relation. A single permittivity is a mean over directions, and the single index and the reflectance follow from the mean electronic permittivity. The principal indices are listed lowest first, and the birefringence is their spread.", "Tensors have x along a and y in the plane of a and b, and a Born tensor is that of the atom at its site's listed position, with a row for each direction of the field. An element's sites are numbered in the structure's order.", "The structure's stability wasn't tested in HSE06.", "The remaining notes are on the crystal's structure and ground state.", "r²SCAN puts Cu's and Ag's filled d levels too high, so such a compound's gap is typically 0.6 to 1.1 eV too narrow, and can close."], "caution": "Some of these results are doubtful; see the notes after them.", "values": {"electronic_permittivity": 6.88, "refractive_index": 2.62, "principal_refractive_indices": [2.58, 2.624, 2.664], "birefringence": 0.084, "reflectance_below_the_gap": 0.201, "electronic_polarisability_Å3_per_formula_unit": 25.6, "electronic_permittivity_tensor": [[6.66, 0, 0.05], [0, 6.89, 0], [0.05, 0, 7.09]], "born_charges_e": [{"site": "Cu", "mean": 0.81, "tensor": [[0.83, -0.08, 0.03], [0.05, 0.74, 0.07], [0.03, 0.14, 0.87]]}, {"site": "Zn", "mean": 2.2, "tensor": [[2.48, 0, -0.04], [0, 2.49, 0], [0, 0, 1.62]]}, {"site": "Si", "mean": 2.72, "tensor": [[2.74, 0, 0.01], [0, 2.74, 0], [-0.03, 0, 2.68]]}, {"site": "Se1", "mean": -1.58, "tensor": [[-2.25, 0, -0.17], [0, -1.06, 0], [-0.21, 0, -1.43]]}, {"site": "Se2", "mean": -1.58, "tensor": [[-1.01, -0.05, -0.04], [-0.01, -2.25, -0.17], [-0.05, -0.21, -1.47]]}, {"site": "S", "mean": -1.81, "tensor": [[-2.61, 0, 0.24], [0, -1.15, 0], [0.27, 0, -1.67]]}]}, "structure": {"cell": {"a": 7.674, "b": 7.729, "c": 6.656, "beta": 124.82}, "sites": [["Cu", "4b", 0, 0.235, 0], ["Zn", "2a", 0.4854, 0, 0.4802], ["Si", "2a", 0.9984, 0, 0.4817], ["Se", "2a", 0.6321, 0, 0.2303], ["Se", "4b", 0.1197, 0.2372, 0.736], ["S", "2a", 0.1079, 0, 0.2447]], "relaxed_in": "r²SCAN", "starting_structure": "a calculated one from the Open Quantum Materials Database"}, "ground_state": {"method": "r²SCAN", "program": "dft", "energy_above_hull_meV_per_atom": 10, "magnetic_order": "none"}, "notes_on_the_results": {"notes": ["The field's k-mesh was a little too coarse. So HSE06's response is corrected by two thirds of the change that r²SCAN shows from that mesh to a converged one, since HSE06's electronic permittivity changed by about that share in our tests. Uncorrected, the mean electronic permittivity is 6.83.", "Where the gap without exact exchange is narrow or closed, as it is here, HSE06's electronic permittivity can be far off."]}, "run_times": {"this_property": ["HSE06 single point (8 atoms, 60 k-points): 21 s on 16 vCPUs (AMD EPYC).", "HSE06 DFPT permittivity and Born charges with their ground state (8 atoms, 60 k-points): 8.2 min on 16 vCPUs (AMD EPYC).", "HSE06 DFPT permittivity and Born charges with their ground state (8 atoms, 245 k-points): 44 min on 32 vCPUs (AMD EPYC).", "r²SCAN DFPT permittivity and Born charges with their ground state, 2 runs (8 atoms): 92 s (60 k-points) and 4.3 min (245 k-points) on 16 vCPUs (AMD EPYC).", "r²SCAN DFPT permittivity and Born charges with their ground state (8 atoms, 128 k-points, 432-point k-mesh for the density and further k-points of its own for the field's response): 2.6 min on 16 vCPUs (AMD EPYC).", "Together these used 28 vCPU-hours."]}}